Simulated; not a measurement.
{"formula": "Ag2NiCrF7", "space_group": "Imma", "property": "phonon spectrum", "method": {"name": "harmonic phonons by finite displacements in r²SCAN+U", "program": "The DFT code for the forces and phonopy 4.13 for the interpolation, with our own scripts for the force constants and sums", "known_error": "In our tests of r²SCAN on magnetic insulators, mostly with a U, the highest optical frequency at Γ, without any longitudinal shift, was typically 1% from the measured one and at worst 35% (17 crystals), and the entropy, which lacks the spins' part, up to 22% too low (4)."}, "notes": ["The force constants are from frozen waves at 5 distinct wavevectors, on a superlattice that is at least 14 Å across.", "The LO–TO splitting is from Born charges and ε∞ found by perturbation theory with PBEsol+U, on the crystal as relaxed in PBEsol+U, with a U of 2.8 eV on Cr and 6.2 eV on Ni, so the longitudinal modes and the highest frequency are less sure than the rest.", "The optical frequencies at Γ are without the shift of the longitudinal modes.", "The sums over the modes are given whether or not the crystal survives to each temperature, and leave out anharmonicity, thermal expansion and the spins' part.", "The forces are those of its calculated ferrimagnetic order at 0 K.", "An instability between the calculated wavevectors could be missed, as could a weak one to a uniform strain.", "The Debye temperature is that of a Debye spectrum with the same mean frequency, and can lie far from the usual one, which rests on the sound waves.", "The dispersion's lines are in the reciprocal axes of the conventional cell, and run from Γ up to the wave that doubles the primitive cell. A point with * is interpolated, which is least sure for the lowest branches, and can make a real mode imaginary. At ζ = 0 the longitudinal modes have their shift for that direction.", "Wavevectors q are in the reciprocal axes of the conventional cell. After ≡ comes the shortest equivalent one.", "The remaining notes are on the crystal's structure and ground state.", "In our tests on five chlorides and bromides, the gap in r²SCAN with a U was up to 1.5 eV too narrow. We have tested no fluoride, whose gap may be several eV too narrow.", "r²SCAN+U can choose the wrong magnetic order, or give one to a crystal that really has none."], "caution": "The crystal's structure or ground state is in some doubt; see the notes after the results.", "values": {"has_imaginary_modes": false, "highest_frequency_cm-1": 629, "optical_frequencies_at_gamma_cm-1": [41, 42, 48, 56, 58, 61, 66, 66, 66, 75, 87, 98, 108, 109, 141, 141, 142, 157, 165, 167, 181, 186, 189, 193, 194, 201, 202, 203, 209, 218, 222, 223, 228, 231, 245, 262, 267, 272, 282, 283, 290, 297, 303, 314, 341, 342, 350, 353, 368, 386, 406, 409, 453, 471, 487, 514, 531, 538, 540, 551, 553, 579, 596], "highest_longitudinal_frequency_at_gamma_cm-1": 602, "frequencies_at_zone_boundary_cm-1": {"q = (1/2, 0, 1/2)": [29, 43, 43, 46, 56, 57, 57, 65, 69, 72, 81, 92, 94, 98, 102, 104, 120, 135, 138, 141, 157, 157, 164, 169, 176, 178, 181, 203, 207, 207, 208, 217, 234, 236, 242, 250, 251, 255, 260, 263, 266, 282, 294, 296, 296, 303, 305, 306, 320, 355, 368, 370, 387, 394, 405, 435, 490, 492, 506, 508, 547, 556, 579, 583, 603, 609], "q = (0, 0, 1) ≡ (0, 1, 0)": [33, 34, 45, 55, 58, 64, 65, 68, 68, 69, 81, 87, 94, 110, 111, 116, 119, 127, 129, 134, 138, 152, 159, 176, 183, 189, 190, 192, 209, 209, 215, 231, 235, 236, 242, 242, 250, 252, 256, 259, 264, 283, 293, 303, 305, 309, 312, 313, 319, 321, 326, 365, 385, 401, 422, 462, 485, 503, 504, 512, 524, 529, 568, 606, 606, 619], "q = (1/2, 1/2, 0)": [39, 39, 49, 49, 58, 58, 61, 61, 76, 76, 80, 80, 95, 95, 102, 102, 122, 122, 134, 134, 162, 162, 168, 168, 176, 176, 193, 193, 204, 204, 217, 217, 224, 224, 245, 245, 257, 257, 266, 266, 281, 281, 292, 292, 301, 301, 312, 312, 330, 330, 371, 371, 397, 397, 410, 410, 491, 491, 506, 506, 549, 549, 584, 584, 606, 606], "q = (0, 1/2, 1/2)": [39, 42, 42, 44, 52, 53, 56, 56, 67, 69, 72, 90, 96, 101, 107, 115, 116, 121, 132, 136, 153, 156, 158, 171, 180, 191, 194, 195, 202, 208, 213, 218, 228, 229, 235, 235, 246, 252, 265, 269, 270, 276, 278, 299, 300, 302, 309, 313, 317, 348, 364, 374, 378, 412, 413, 465, 479, 504, 513, 521, 526, 535, 553, 575, 600, 629]}, "dispersion_cm-1": {"(ζ, 0, 0)": {"ζ = 0": [0, 0, 0, 41, 42, 48, 56, 58, 61, 65, 66, 66, 75, 87, 98, 109, 115, 141, 141, 142, 157, 165, 167, 181, 186, 189, 193, 194, 201, 202, 205, 209, 218, 222, 223, 228, 245, 246, 267, 272, 272, 282, 283, 290, 297, 303, 314, 341, 342, 350, 353, 386, 396, 406, 409, 453, 471, 487, 531, 538, 540, 548, 551, 579, 580, 596], "ζ = 1/2*": [29, 37, 43, 50, 59, 62, 62, 63, 71, 72, 76, 86, 100, 101, 107, 108, 110, 111, 139, 148, 152, 154, 164, 171, 181, 185, 193, 197, 199, 208, 213, 215, 224, 226, 239, 242, 256, 261, 267, 269, 280, 284, 285, 286, 303, 305, 315, 319, 319, 332, 374, 381, 381, 403, 408, 414, 479, 501, 515, 528, 529, 532, 587, 588, 600, 612], "ζ = 1": [33, 34, 45, 55, 58, 64, 65, 68, 68, 69, 81, 87, 94, 110, 111, 116, 119, 127, 129, 134, 138, 152, 159, 176, 183, 189, 190, 192, 209, 209, 215, 231, 235, 236, 242, 242, 250, 252, 256, 259, 264, 283, 293, 303, 305, 309, 312, 313, 319, 321, 326, 365, 385, 401, 422, 462, 485, 503, 504, 512, 524, 529, 568, 606, 606, 619]}, "(0, ζ, 0)": {"ζ = 0": [0, 0, 0, 41, 42, 48, 56, 58, 61, 66, 66, 66, 75, 96, 98, 108, 109, 141, 141, 142, 157, 167, 168, 181, 186, 189, 193, 194, 202, 203, 207, 211, 218, 222, 223, 228, 231, 245, 262, 270, 282, 283, 290, 297, 303, 304, 314, 341, 343, 350, 353, 368, 386, 409, 409, 453, 471, 487, 514, 538, 540, 551, 553, 579, 596, 602], "ζ = 1/2*": [32, 32, 43, 53, 54, 56, 58, 61, 64, 67, 71, 72, 90, 93, 107, 113, 120, 130, 134, 134, 153, 163, 164, 167, 177, 187, 194, 194, 199, 212, 215, 221, 221, 228, 229, 233, 251, 260, 264, 267, 275, 275, 276, 295, 303, 312, 313, 328, 331, 337, 351, 360, 386, 406, 416, 458, 484, 493, 498, 513, 540, 543, 572, 586, 600, 612], "ζ = 1": [33, 34, 45, 55, 58, 64, 65, 68, 68, 69, 81, 87, 94, 110, 111, 116, 119, 127, 129, 134, 138, 152, 159, 176, 183, 189, 190, 192, 209, 209, 215, 231, 235, 236, 242, 242, 250, 252, 256, 259, 264, 283, 293, 303, 305, 309, 312, 313, 319, 321, 326, 365, 385, 401, 422, 462, 485, 503, 504, 512, 524, 529, 568, 606, 606, 619]}, "(0, 0, ζ)": {"ζ = 0": [0, 0, 0, 41, 42, 51, 56, 58, 64, 65, 65, 66, 77, 87, 98, 108, 116, 141, 141, 142, 157, 165, 173, 181, 186, 189, 193, 194, 201, 202, 203, 209, 218, 222, 228, 229, 231, 245, 262, 267, 272, 282, 286, 290, 299, 303, 314, 341, 342, 350, 353, 368, 386, 406, 432, 456, 471, 487, 514, 531, 540, 551, 553, 579, 596, 602], "ζ = 1/2*": [40, 42, 48, 49, 50, 51, 56, 64, 64, 66, 70, 83, 103, 106, 107, 113, 115, 121, 122, 136, 151, 162, 162, 175, 175, 182, 193, 204, 206, 208, 210, 213, 230, 231, 242, 246, 247, 254, 254, 262, 270, 272, 274, 282, 298, 301, 313, 331, 333, 337, 356, 372, 388, 405, 417, 466, 486, 494, 494, 514, 540, 544, 567, 588, 601, 609], "ζ = 1": [33, 34, 45, 55, 58, 64, 65, 68, 68, 69, 81, 87, 94, 110, 111, 116, 119, 127, 129, 134, 138, 152, 159, 176, 183, 189, 190, 192, 209, 209, 215, 231, 235, 236, 242, 242, 250, 252, 256, 259, 264, 283, 293, 303, 305, 309, 312, 313, 319, 321, 326, 365, 385, 401, 422, 462, 485, 503, 504, 512, 524, 529, 568, 606, 606, 619]}}, "density_of_states": {"bin_width_cm-1": 40, "percent_of_modes": [2, 14, 9, 7, 9, 11, 10, 9, 4, 4, 4, 1, 5, 4, 3, 3]}, "mean_frequency_cm-1": 253, "mean_frequency_by_element_cm-1": {"Ag": 80, "Ni": 233, "Cr": 342, "F": 292}, "debye_temperature_of_the_mean_frequency_K": 485, "widest_gap_cm-1": 0, "zero_point_energy_meV_per_atom": 47.0, "vibrational_free_energy_meV_per_atom": {"50 K": 46, "100 K": 43, "200 K": 27, "298 K": 3, "600 K": -113, "1000 K": -323}, "vibrational_entropy_J_per_K_mol_atoms": {"50 K": 3.6, "100 K": 9.5, "200 K": 20.1, "298 K": 28.1, "600 K": 44.1, "1000 K": 56.5}, "isochoric_heat_capacity_J_per_K_mol_atoms": {"50 K": 5.7, "100 K": 11.7, "200 K": 18.6, "298 K": 21.4, "600 K": 23.9, "1000 K": 24.6}, "isochoric_specific_heat_at_298_K_J_per_g_K": 0.513, "mean_on_site_force_constant_N_per_m": {"Ag": 57, "Ni": 229, "Cr": 449, "F": 121}, "rms_displacement_along_one_axis_at_298_K_Å": {"Ag": 0.14, "Ni": 0.089, "Cr": 0.077, "F": 0.128}, "rms_displacement_along_one_axis_at_0_K_Å": {"Ag": 0.05, "Ni": 0.042, "Cr": 0.038, "F": 0.066}, "rms_displacement_by_axis_at_298_K_Å": {"Ag": {"a": 0.122, "b": 0.14, "c": 0.156}, "Ni": {"a": 0.083, "b": 0.089, "c": 0.095}, "Cr": {"a": 0.067, "b": 0.076, "c": 0.087}, "F": {"a": 0.118, "b": 0.133, "c": 0.132}}}, "structure": {"cell": {"a": 7.351, "b": 10.281, "c": 7.584}, "sites": [["Ag", "4a", 0, 0, 0], ["Ag", "4c", 0.25, 0.25, 0.25], ["Ni", "4b", 0, 0, 0.5], ["Cr", "4d", 0.25, 0.25, 0.75], ["F", "4e", 0, 0.25, 0.8305], ["F", "8h", 0, 0.0961, 0.274], ["F", "16j", 0.2011, 0.1207, 0.5778]], "relaxed_in": "r²SCAN+U (U = 2.4 eV on Ni and 1 eV on Cr)", "starting_structure": "a calculated one from the Materials Project"}, "ground_state": {"method": "r²SCAN+U", "program": "dft", "energy_above_hull_meV_per_atom": 9, "magnetic_order": "ferrimagnetic", "kind_of_order_is_decided_in_this_method": false}, "notes_on_the_results": {"notes": ["The zone's boundary is listed only where a wave doubles the cell. The softest mode there has 57% of its kinetic energy on Ag and 43% on F. F moves furthest.", "The spectrum has no gap wider than 6 cm⁻¹.", "The remaining notes are on the crystal's structure and ground state.", "The magnetic order is undecided, since the lowest states are too close to rank with confidence.", "The gap depends on the order: in r²SCAN+U and on the same k-points, another state, with opposed spins and no net moment, has a gap that is 0.21 eV wider."]}, "run_times": {"this_property": ["r²SCAN+U single point, 94 runs (spin-polarised): from 44 s (22 atoms, 128 k-points) to 3.5 min (44 atoms, 64 k-points) on 16 vCPUs, summing to 3.4 h.", "PBEsol+U single point, 2 runs (22 atoms, spin-polarised): 16 s (3×3×3 k-mesh) and 25 s (5×5×5 k-mesh) on 4 vCPUs (AMD EPYC).", "PBEsol+U relaxation (22 atoms, 3×3×3 k-mesh, spin-polarised, 5 steps): 10 s on 16 vCPUs (AMD EPYC).", "PBEsol+U single point with band energies, 2 runs (22 atoms, 5×5×5 k-mesh, spin-polarised): 10 s (bands at 4 k-points) and 20 s (bands at 54 k-points) on 16 vCPUs (AMD EPYC).", "PBEsol+U DFPT permittivity and Born charges with their ground state (22 atoms, 72 k-points, further k-points of its own for the field's response, spin-polarised): 85 s on 16 vCPUs (AMD EPYC).", "phonopy, phonon spectrum and thermal properties from given force constants (22 atoms): 7 s on 4 vCPUs (AMD EPYC).", "phonopy, phonon density of states from given force constants (22 atoms): 4 s on 4 vCPUs (AMD EPYC).", "phonopy, phonon dispersion from given force constants (22 atoms): 2 s on 4 vCPUs (AMD EPYC).", "Together these used 54 vCPU-hours."]}}